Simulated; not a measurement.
{"formula": "MgGa2O4", "space_group": "P4_122", "property": "point defect", "of": {"defect": "Sm on Mg's site"}, "method": {"name": "r²SCAN supercell at one k-point, searched from several starting structures in PBEsol, relaxed in VASP, given its energies by single points in our DFT code, corrected for its size, and set against HSE06's band edges, with the 4f electrons of Sm held in the core, as many as Sm³⁺ has", "program": "VASP 6.6.1 for the supercells' structures, with our DFT code for their energies, our DFT code for the band edges and the permittivity, and pydefect 0.10.1 for the correction", "known_error": "This sort of defect wasn't checked systematically, but donors' levels deeper than 0.1 eV were 0.4 eV from measured ones on average, and anion vacancies' 0.6 eV; any level at which the 4f shell of Sm gains or loses an electron is missing, and so is any charge that needs one; formation energies were 0.5 eV off for Schottky and Frenkel pairs, nearly all in halides, and a like calculation of neutral oxygen vacancies was 0.8 eV off. All those tests but the oxygen vacancies' had VASP's energies for the supercells, and not our DFT code's. The cells weren't relaxed again in our DFT code, which would usually change the energies only slightly."}, "notes": ["Charges from +1 to −1 were calculated, in a supercell of 112 atoms whose images lie 11.7 Å apart. There, at one mean-value k-point, away from Γ, VASP relaxed ten defect structures with PBEsol, and then, with r²SCAN, the best at each charge that the defect held. A relaxation stops, often at its first step in the second functional, once it is predicted to gain under 4 meV more in the first or 8 meV in the second, and that gain is counted. One that runs out of steps may have up to 50 meV left. The size correction (after Kumagai and Oba) uses a static permittivity of 9.5 to 9.6 by axis.", "The remaining notes are on the crystal's structure and ground state.", "The gap in r²SCAN is typically 20 to 30% too narrow, by our tests."], "caution": "Some of these results are doubtful; see the notes after them.", "structure": {"cell": {"a": 5.849, "c": 8.264}, "sites": [["Mg", "4a", 0, 0.2448, 0], ["Ga", "4b", 0.5, 0.2427, 0], ["Ga", "4c", 0.2533, 0.2533, 0.375], ["O", "8d", 0.0106, 0.2579, 0.751], ["O", "8d", 0.258, 0.4865, 0.9899]], "relaxed_in": "r²SCAN", "starting_structure": "a calculated one from the Open Quantum Materials Database"}, "values": {"host_band_gap_eV": 4.76, "stable_charges": [1, 0], "further_charges_may_be_stable": true, "transition_levels": [{"charges": "+1/0", "above_valence_band_eV": 4.71, "below_conduction_band_eV": 0.04, "kind": "shallow donor"}], "formation_energy_with_fermi_level_at_valence_band_top_eV": {"+1": -0.8, "0": 3.91}, "formation_energy_with_fermi_level_in_mid_gap_eV": 1.58, "growth_for_these_energies": {"favours_the_defect": "most", "chemical_potentials_from_elements_at_0_K_eV": {"Sm": -4.17, "Mg": -2.35}, "in_equilibrium_with": ["elemental Ga", "solid Sm₃Ga₅O₁₂ from the Materials Project"]}}, "ground_state": {"method": "r²SCAN", "program": "our DFT code", "energy_above_hull_meV_per_atom": 0, "magnetic_order": "none"}, "notes_on_the_results": {"notes": ["Aligned by the mean electrostatic potential, HSE06's valence-band top lies 0.81 eV below r²SCAN's, and its conduction-band bottom 0.29 eV above r²SCAN's, whose gap is 3.66 eV with the supercell's settings. Unless it is said below, a deep level stays put while those edges move, so its depth changes by that edge's shift.", "The formation energies and levels are from single points in our DFT code with r²SCAN, at the same k-point, on the structures that VASP relaxed: the perfect cell's and the defect's at a charge of +1. The elements' energies are our DFT code's too, as the chemical potentials are. The structures, the spins, the orbitals that decide which states count and the band masses are VASP's. So are r²SCAN's own gap and band edges above. Our DFT code holds the 4f electrons of Sm in the core too, with an f projector that was set by agreement with VASP.", "The level (+1/0) is shallow: no deeper state of its electron was found by a search that began in PBEsol, and a hydrogen-like model with a calculated band mass of 0.3 free-electron masses binds it by roughly 0.045 eV.", "At a charge of +1, it has 6 O at 2.22 to 2.28 Å, where Mg had 6 O at 2.04 to 2.07 Å.", "The 4f electrons of Sm are held in the core, so any band edge, level or trapping that they would bring is left out. At a charge of −1 the extra electrons spread widely from each of the search's usual starting structures that settled in PBEsol, whose conduction band lies too low. So four distorted starting structures were relaxed again at a k-point where that band lies 0.81 eV higher. None gave a settled structure with those electrons localised in the gap. A DX centre isn't ruled out.", "O₂ is taken as no richer than at 1000 K and 1 bar, and all else is at 0 K. With the Fermi level less than 0.80 eV above the valence-band top its energy is below zero, so it would form until it had pushed the Fermi level back.", "Only the nearest neighbours are listed, so longer bonds may be left out. HSE06 often makes so wide a gap too narrow, by a few tenths of an eV or, in the widest, by over 2 eV, so levels may lie further from one edge or both than is given, and one just inside the true gap may be missed. The edges' error also passes into the formation energies of charged states, and of those with a shallow or localised carrier."]}, "run_times": {"this_property": ["Our DFT code, r²SCAN single point (28 atoms, 36 k-points): 18 s on 4 vCPUs (AMD EPYC).", "Our DFT code, HSE06 single point (28 atoms, 32 k-points): 75 s on 16 vCPUs (AMD EPYC).", "Our DFT code, r²SCAN single point with band energies (28 atoms, 64 k-points, bands at 4 k-points): 19 s on 4 vCPUs (Intel Xeon).", "Our DFT code, r²SCAN DFPT Γ-point phonons, permittivity and Born charges with their ground state (28 atoms, 36 k-points, further k-points of its own for the field's response): 76 s on 16 vCPUs (AMD EPYC).", "pydefect, finite-size charge corrections, 9 runs: 2 s each on 4 vCPUs (AMD EPYC), summing to 18 s.", "Our DFT code, r²SCAN single point (112 atoms, 1 k-point, charged cell): 18 s on 16 vCPUs (Intel Xeon).", "Our DFT code, r²SCAN single point (112 atoms, 1 k-point): 53 s on 4 vCPUs (Intel Xeon).", "Its runs, timed or not, include those on the perfect crystal, and any on an element, but not those behind its hull of competing phases."]}}